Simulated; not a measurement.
{"material": "amorphous SiO₂/largely crystalline HfO₂ with an oxide layer of 75% La and 25% Tc", "family": "dipole layers between amorphous silica and largely crystalline hafnia", "design": {"dopant": "La", "codopant": "Tc", "share": 25}, "added_cations_1e14_per_cm2": {"La": 5.44, "Tc": 1.81}, "method": "Learned potentials made this structure. NEP89 quenched the two films, and PET-MAD relaxed them, and then, with every mass set to 25 u, melted the middle of the stack at 5000 K, held it at 3200 K for 4.5 ps, cooled it to 1400 K in 9 ps and then to 100 K, and relaxed it. r²SCAN at 500 eV (PAW, Γ point, dipole correction) then relaxed it for up to 12 steps, towards 0.12 eV/Å. Atoms tagged 0 stayed where the potentials put them, and those tagged 2 moved as one body. The undoped stacks' and crystalline oxides' values were calculated beforehand in the DFT code, with the same PAW files. A threshold shift is the vacuum step of a blank, which is the same stack with a layer of HfO₂, less this stack's. In trials with Tc alone, no chain of bonds joined the silica to the hafnia in 8 of 11 cells. The shift of such a cell is that of two separate faces with the oxide between them, and not of a bonded gate stack.", "check_against_measurements": "This method missed its check: for six elements, differences between mean shifts were 0.32 V off, where 0.25 was allowed and predicting no change gives 0.44. That supports a large change's direction, and not its size. The other quantities are unchecked. No measured shift was compared for Tc.", "limits": "There is no silicon channel, gate metal or fixed charge, and the layer was put at the interface by hand. The potentials have no explicit long-range electrostatics. PET-MAD's energies favour large dipoles more than r²SCAN's do, so it probably exaggerates differences between layers. The slab's free faces can set its gap. The melt's height is fixed by an assumed volume for each oxide, which the added thickness mostly repeats.", "note": "This is one small glass. Its step scatters from glass to glass by 0.6 to 1.2 V, depending on the layer, so only the mean of many is a prediction. A state's shares are as the DFT code divides it among the atoms, and another division would give other shares.", "zero_of_the_shifts": "The blank only adds HfO₂ to HfO₂, which should shift nothing, yet its vacuum step lies 0.26 ± 0.05 V from that of the stack with no layer, for an unknown cause. So the zero of these shifts is unsure by about that much, and those from the blank were mostly more negative than the measured ones.", "threshold_shift_of_all_cells_V": {"mean": -0.511, "standard_error": 0.071, "cells": 113, "mean_from_the_stack_with_no_layer": -0.247}, "r2SCAN": {"vacuum_step_hafnia_less_silica_eV": -0.765, "slab_gap_eV": 1.462, "highest_filled_state_shares": {"O": 0.95, "Si": 0.0, "Hf": 0.04, "La": 0.0, "Tc": 0.0}, "lowest_empty_state_shares": {"O": 0.49, "Si": 0.0, "Hf": 0.02, "La": 0.01, "Tc": 0.48}, "threshold_shift_V": 0.031, "largest_force_left_eV_per_angstrom": 0.09, "dopants": {"La": {"effective_coordination_number": 4.4, "oxygen_bond_angstrom": 2.365, "share_of_its_oxygens_on_Si": 0.54, "share_of_its_oxygens_on_Hf": 0.42}, "Tc": {"effective_coordination_number": 4.14, "oxygen_bond_angstrom": 1.745, "share_of_its_oxygens_on_Si": 0.0, "share_of_its_oxygens_on_Hf": 0.44}}, "Si_O_Si_bridges": 42, "oxygens_on_one_Si": 12, "O_O_bonds": 0}, "structure_from_the_learned_potentials": {"cell_angstrom": [10.5, 10.5, 30.0], "elements": "O O Si O O O O O O O Si O O O Si Si O O Si Si O O Si Si O O Si O Si Si O Si Si Si Si Si O Si Si O Si O Si O O O O O Si O O O O O O Si O O O O O O O Si O O Si O O O O O O Hf Hf Hf O O O Hf O O O O O Hf O O O Hf Hf Hf O O O Hf O O O O O Hf O O O O O O O Hf O O O O Hf O Hf O O Hf Hf O O O Hf O O O O O Hf O Hf Hf Hf Hf O Hf O O O Hf O Hf O O O O O O O La La O Tc O O La O La La O La O O O Tc O", "tags": "101000101101001011110110100000111000111111111010111100001000001000010111221122212111221111121222212112122121221211111212211122222221111211122221111111111111111111111111", "positions_angstrom": [[8.439, 9.05, 9.922], [10.096, 2.97, 6.013], [1.711, 9.719, 11.172], [10.276, 7.886, 8.136], [8.275, 9.634, 7.493], [0.673, 5.413, 7.255], [8.587, 6.04, 10.092], [6.567, 9.819, 5.348], [1.181, 6.333, 9.708], [7.523, 2.143, 19.291], [7.968, 6.648, 6.362], [3.378, 9.722, 11.187], [10.433, 0.871, 7.558], [6.603, 4.826, 8.354], [4.821, 9.18, 10.642], [10.237, 1.318, 6.003], [0.054, 4.066, 14.11], [3.594, 3.347, 17.296], [6.109, 6.754, 12.153], [2.101, 5.451, 10.704], [8.426, 7.992, 5.506], [3.542, 2.042, 11.079], [3.432, 6.478, 13.193], [3.906, 7.888, 7.912], [4.346, 8.37, 9.361], [9.047, 0.356, 5.379], [1.273, 0.52, 8.389], [5.052, 3.951, 6.533], [8.095, 9.594, 5.88], [8.754, 8.41, 8.445], [5.032, 6.178, 13.244], [1.404, 4.31, 13.328], [3.131, 2.671, 9.632], [2.573, 0.771, 5.849], [4.541, 2.48, 6.984], [5.128, 10.182, 6.013], [1.092, 7.367, 17.307], [4.554, 2.059, 17.405], [7.716, 0.022, 10.377], [8.22, 1.27, 9.45], [7.249, 5.159, 9.845], [8.088, 0.262, 11.934], [2.828, 1.563, 12.454], [2.804, 4.244, 9.899], [3.099, 6.382, 11.564], [2.347, 10.496, 7.284], [2.038, 2.808, 13.132], [4.578, 6.407, 7.763], [8.929, 2.778, 9.742], [7.66, 3.646, 10.297], [6.026, 10.288, 10.355], [5.494, 8.274, 11.8], [7.896, 7.128, 7.931], [5.435, 1.147, 6.695], [3.135, 2.264, 6.187], [9.962, 4.317, 6.975], [5.2, 9.537, 15.153], [4.354, 2.448, 8.59], [2.32, 7.533, 7.674], [6.473, 6.124, 6.005], [8.878, 5.3, 6.252], [1.109, 0.936, 5.168], [0.841, 8.549, 11.768], [0.96, 6.769, 8.149], [9.624, 3.639, 8.422], [4.681, 8.892, 6.899], [5.628, 5.337, 7.156], [1.835, 1.926, 9.021], [3.78, 10.468, 5.089], [9.928, 2.544, 10.978], [3.847, 0.875, 13.493], [1.18, 10.017, 9.642], [5.794, 5.62, 22.9], [7.048, 2.118, 24.482], [6.101, 2.132, 20.811], [3.387, 0.344, 19.531], [8.517, 5.622, 23.087], [5.794, 2.119, 22.899], [5.756, 0.369, 24.856], [3.505, 3.915, 19.458], [5.755, 7.375, 24.856], [9.979, 5.613, 19.245], [2.189, 2.077, 19.152], [7.151, 0.32, 20.975], [0.502, 3.871, 24.848], [9.633, 7.371, 23.374], [3.771, 0.606, 17.267], [9.936, 7.35, 21.24], [4.805, 2.079, 19.108], [8.56, 3.951, 19.479], [8.608, 0.345, 19.527], [7.051, 9.117, 24.482], [9.915, 9.131, 19.319], [3.269, 2.121, 23.096], [5.797, 9.116, 22.898], [9.631, 3.87, 23.374], [0.502, 0.37, 24.849], [7.41, 9.026, 19.185], [8.518, 9.12, 23.088], [4.591, 3.705, 21.225], [0.282, 9.468, 15.851], [4.381, 7.373, 23.386], [10.1, 1.807, 15.808], [8.198, 7.369, 24.904], [2.943, 3.871, 24.908], [4.741, 7.402, 21.275], [5.755, 3.873, 24.857], [1.927, 3.913, 20.862], [8.196, 3.871, 24.9], [1.794, 9.119, 24.481], [9.876, 3.84, 21.178], [0.501, 7.37, 24.849], [7.569, 7.002, 12.731], [7.48, 5.683, 19.193], [5.992, 5.698, 20.744], [3.783, 7.51, 17.665], [0.817, 2.102, 20.752], [0.545, 5.615, 22.892], [7.714, 1.759, 14.422], [1.795, 5.618, 24.48], [7.05, 5.621, 24.481], [1.83, 7.314, 20.406], [1.911, 0.31, 20.961], [8.208, 0.338, 17.435], [9.632, 0.371, 23.375], [3.266, 9.123, 23.096], [2.942, 0.371, 24.911], [3.267, 5.622, 23.094], [0.541, 2.118, 22.894], [8.198, 0.369, 24.903], [4.383, 0.371, 23.387], [9.899, 0.41, 21.212], [8.659, 7.348, 19.56], [0.758, 9.133, 20.761], [5.98, 9.031, 20.804], [4.383, 3.873, 23.384], [7.123, 3.92, 20.996], [8.123, 2.032, 16.412], [7.256, 7.378, 21.023], [0.544, 9.116, 22.894], [8.515, 2.12, 23.087], [1.796, 2.12, 24.48], [2.941, 7.371, 24.909], [0.75, 5.548, 20.765], [5.976, 1.881, 16.664], [4.88, 9.491, 19.153], [8.777, 7.745, 17.151], [3.028, 7.858, 13.89], [1.527, 0.552, 12.179], [2.574, 5.269, 13.91], [1.015, 4.94, 11.833], [9.644, 6.944, 11.818], [3.0, 9.696, 15.076], [4.779, 5.366, 19.243], [2.307, 7.334, 18.472], [6.086, 5.799, 10.821], [8.855, 3.632, 17.38], [0.69, 3.057, 17.19], [9.877, 7.216, 14.599], [6.282, 0.183, 13.508], [9.752, 1.91, 13.159], [2.175, 9.176, 19.01], [6.143, 9.65, 17.252], [4.587, 0.45, 21.229], [2.146, 5.495, 18.854], [10.082, 2.092, 19.15], [9.418, 8.436, 15.691], [8.125, 9.308, 14.947]]}, "structure_after_r2SCAN": {"cell_angstrom": [10.5, 10.5, 30.0], "elements": "O O Si O O O O O O O Si O O O Si Si O O Si Si O O Si Si O O Si O Si Si O Si Si Si Si Si O Si Si O Si O Si O O O O O Si O O O O O O Si O O O O O O O Si O O Si O O O O O O Hf Hf Hf O O O Hf O O O O O Hf O O O Hf Hf Hf O O O Hf O O O O O Hf O O O O O O O Hf O O O O Hf O Hf O O Hf Hf O O O Hf O O O O O Hf O Hf Hf Hf Hf O Hf O O O Hf O Hf O O O O O O O La La O Tc O O La O La La O La O O O Tc O", "tags": "101000101101001011110110100000111000111111111010111100001000001000010111221122212111221111121222212112122121221211111212211122222221111211122221111111111111111111111111", "positions_angstrom": [[8.459, 9.043, 9.922], [10.096, 2.97, 6.013], [1.815, 9.69, 11.139], [10.276, 7.886, 8.136], [8.275, 9.634, 7.493], [0.673, 5.413, 7.255], [8.643, 5.953, 10.004], [6.567, 9.819, 5.348], [1.191, 6.345, 9.713], [7.676, 1.925, 18.518], [7.968, 6.648, 6.362], [3.478, 9.739, 11.23], [10.433, 0.871, 7.558], [6.603, 4.826, 8.354], [4.886, 9.163, 10.617], [10.237, 1.318, 6.003], [0.322, 4.206, 14.367], [3.758, 3.132, 16.694], [6.227, 6.741, 12.103], [2.117, 5.456, 10.7], [8.426, 7.992, 5.506], [3.55, 2.06, 11.047], [3.593, 6.37, 13.115], [3.906, 7.888, 7.912], [4.31, 8.394, 9.354], [9.047, 0.356, 5.379], [1.273, 0.52, 8.389], [5.052, 3.951, 6.533], [8.095, 9.594, 5.88], [8.754, 8.41, 8.445], [5.192, 6.158, 13.222], [1.502, 4.353, 13.334], [3.115, 2.677, 9.604], [2.573, 0.771, 5.849], [4.541, 2.48, 6.984], [5.128, 10.182, 6.013], [1.254, 7.207, 16.669], [4.679, 1.815, 16.784], [7.729, 0.027, 10.332], [8.251, 1.245, 9.382], [7.285, 5.102, 9.825], [8.097, 0.311, 11.87], [2.787, 1.608, 12.395], [2.743, 4.233, 9.865], [3.235, 6.295, 11.493], [2.347, 10.496, 7.284], [1.872, 2.801, 12.976], [4.578, 6.407, 7.763], [8.942, 2.754, 9.693], [7.654, 3.577, 10.273], [6.052, 10.293, 10.291], [5.591, 8.214, 11.692], [7.896, 7.128, 7.931], [5.435, 1.147, 6.695], [3.135, 2.264, 6.187], [9.962, 4.317, 6.975], [5.345, 9.494, 14.686], [4.354, 2.448, 8.59], [2.32, 7.533, 7.674], [6.473, 6.124, 6.005], [8.878, 5.3, 6.252], [1.109, 0.936, 5.168], [0.986, 8.509, 11.748], [0.96, 6.769, 8.149], [9.624, 3.639, 8.422], [4.681, 8.892, 6.899], [5.628, 5.337, 7.156], [1.823, 1.926, 9.007], [3.78, 10.468, 5.089], [10.006, 2.556, 10.865], [3.785, 1.049, 13.505], [1.249, 9.992, 9.626], [6.006, 5.376, 22.269], [7.261, 1.874, 23.85], [6.292, 1.89, 20.156], [3.593, 0.104, 18.914], [8.73, 5.378, 22.455], [6.007, 1.875, 22.268], [5.969, 0.126, 24.225], [3.718, 3.674, 18.815], [5.968, 7.131, 24.224], [10.216, 5.338, 18.607], [2.422, 1.841, 18.624], [7.375, 0.133, 20.335], [0.714, 3.627, 24.216], [9.846, 7.127, 22.743], [3.818, 0.416, 16.731], [10.157, 7.11, 20.615], [5.002, 1.848, 18.463], [8.761, 3.712, 18.916], [8.809, 0.094, 18.896], [7.263, 8.873, 23.85], [10.136, 8.894, 18.683], [3.482, 1.877, 22.464], [6.01, 8.872, 22.267], [9.844, 3.627, 22.742], [0.715, 0.126, 24.217], [7.632, 8.762, 18.662], [8.731, 8.876, 22.456], [4.795, 3.457, 20.58], [0.456, 9.423, 15.512], [4.594, 7.129, 22.754], [10.17, 1.653, 15.433], [8.411, 7.125, 24.273], [3.156, 3.627, 24.276], [4.94, 7.174, 20.627], [5.968, 3.629, 24.225], [2.132, 3.746, 20.172], [8.409, 3.627, 24.269], [2.006, 8.876, 23.85], [10.094, 3.618, 20.584], [0.714, 7.126, 24.217], [7.69, 6.956, 12.667], [7.683, 5.467, 18.622], [6.188, 5.464, 20.126], [3.947, 7.359, 16.896], [1.019, 1.86, 20.115], [0.757, 5.371, 22.26], [7.854, 1.958, 14.138], [2.007, 5.374, 23.849], [7.263, 5.377, 23.85], [2.022, 7.031, 19.707], [2.121, 0.042, 20.342], [8.322, -0.009, 16.847], [9.844, 0.128, 22.744], [3.479, 8.879, 22.464], [3.155, 0.127, 24.279], [3.48, 5.378, 22.463], [0.754, 1.875, 22.262], [8.41, 0.125, 24.272], [4.595, 0.128, 22.756], [10.124, 0.153, 20.572], [8.855, 7.106, 18.985], [0.973, 8.887, 20.125], [6.177, 8.803, 20.184], [4.596, 3.629, 22.753], [7.324, 3.646, 20.378], [8.211, 1.872, 16.128], [7.463, 7.132, 20.458], [0.756, 8.872, 22.262], [8.727, 1.876, 22.456], [2.008, 1.876, 23.848], [3.154, 7.127, 24.278], [0.927, 5.32, 20.18], [6.048, 1.628, 15.964], [5.12, 9.26, 18.487], [8.833, 7.57, 16.619], [3.057, 7.692, 13.8], [1.567, 0.518, 12.123], [2.856, 5.08, 13.806], [1.04, 5.038, 11.892], [9.701, 6.991, 11.666], [3.049, 9.604, 14.836], [4.976, 5.158, 18.616], [2.512, 7.095, 17.779], [6.152, 5.756, 10.803], [8.955, 3.571, 16.851], [0.761, 3.228, 16.523], [10.174, 7.163, 14.207], [6.191, 0.614, 13.394], [9.826, 1.788, 12.988], [2.407, 8.913, 18.369], [6.429, 8.977, 16.606], [4.813, 0.2, 20.591], [2.425, 5.296, 18.02], [10.218, 1.9, 18.574], [9.623, 8.37, 15.268], [8.393, 9.224, 14.435]]}, "run_times": ["melt and quench of 2 cells with the learned potential PET-MAD, 64 runs (168 atoms): 2,134 to 11,784 s each on 4 vCPUs (AMD EPYC, Intel Xeon).", "r²SCAN relaxation, 128 runs (168 atoms): 155 to 1,141 s each on 16 vCPUs (AMD EPYC, Intel Xeon).", "HSE06 single point, 4 runs (168 atoms): 984 to 2,833 s each on 16 vCPUs (AMD EPYC, Intel Xeon)."]}